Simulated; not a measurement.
{"formula": "Rb2Cu2Cl5", "space_group": "Ima2", "property": "Bader charges", "method": {"name": "r²SCAN+U+rVV10 (U = 3 eV on Cu), with Bader's analysis of the density", "program": "our DFT code", "known_error": "In our tests on over 100 crystals, our DFT code's and VASP's mean charges of an element differed by 0.01 e in the median, and by about 0.3 e at most, in perchlorates, where our DFT code's match a calculation with all the electrons."}, "notes": ["Sites are numbered by element in the order of the structure's list, and are given only where an element's atoms differ by 0.05 e or more.", "A Bader charge is not an oxidation state: in a salt it's usually smaller, and in an alloy it also counts how the atoms share the space.", "Our own script averages the atoms' charges, and gives any maximum of the density on a bond between two like atoms of a non-metal or metalloid to those atoms.", "Electrons between the atoms, as in an electride, count as an atom's unless the density has a maximum there.", "The remaining notes are on the crystal's structure and ground state.", "r²SCAN+U+rVV10 can choose the wrong magnetic order, or give one to a crystal that really has none."], "caution": "The crystal's structure or ground state is in some doubt; see the notes after the results.", "structure": {"cell": {"a": 21.221, "b": 6.634, "c": 6.662}, "sites": [["Rb", "8c", 0.1101, 0.0016, 0], ["Cu", "4a", 0, 0, 0.5007], ["Cu", "4b", 0.25, 0.5813, 0.9631], ["Cl", "4b", 0.25, 0.6012, 0.6103], ["Cl", "8c", 0.0001, 0.7497, 0.7505], ["Cl", "8c", 0.1484, 0.007, 0.5103]], "relaxed_in": "r²SCAN+U+rVV10 (U = 3 eV on Cu)", "starting_structure": "a calculated one from the Alexandria database"}, "values": {"mean_charges_e": {"Rb": 0.86, "Cu": 0.82, "Cl": -0.67}, "charges_of_unlike_sites_e": {"Cu1": 0.77, "Cu2": 0.87, "Cl1": -0.65, "Cl2": -0.66, "Cl3": -0.7}, "mean_basin_volumes_Å3": {"Rb": 26.1, "Cu": 13.9, "Cl": 30.0}}, "ground_state": {"method": "r²SCAN+U+rVV10", "program": "our DFT code", "energy_above_hull_meV_per_atom": 18, "magnetic_order": "ferromagnetic", "kind_of_order_is_decided_in_this_method": false}, "notes_on_the_results": {"notes": ["The remaining notes are on the crystal's structure and ground state.", "The magnetic order is undecided, since the lowest states are too close to rank with confidence.", "The crystal comes out as a metal with its U, which suits insulators: a U favours moments, and an order of charges or orbitals that would open a gap can be missed."]}, "run_times": {"this_property": ["Our DFT code, r²SCAN+U+rVV10 single point with Bader charges (18 atoms, 288 k-points, spin-polarised): 1.9 min on 16 vCPUs (AMD EPYC)."]}}